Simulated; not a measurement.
{"formula": "ScRh2PtB", "space_group": "P4/mmm", "property": "orbital make-up of the electronic states", "method": {"name": "r²SCAN, with Löwdin's projections of the states", "program": "our DFT code", "known_error": "In our tests on 61 crystals, our DFT code and VASP agreed within 0.05 eV on a centre and 1 point on a share nine times in ten, but another choice of orbitals often changes a share by 10 to 60% of itself, and typically moves a centre by 0.1 eV, or by 0.3 for an early metal's d and 0.7 for a metal's p."}, "notes": ["Our DFT code projects the states on free atoms' orbitals, made orthogonal by Löwdin's method, and our own script averages over energy, so counts and shares are approximate.", "A shell's centre is the mean energy of the middle 80% of its filled states, over all its element's atoms, and its marks are the means around their 10% and 90% points. Its count includes its share of the bonds, so a formally empty shell has one too.", "Energies are from the Fermi level, and states are counted down to −12 eV, or −17 for Sc 3d and B 2p. A shell may have gaps between its marks, so its centre is a mean and needn't be a level. Weight in a distant band can pull a mark far out, and the centre too.", "Densities of states are of both spins, and are converged to about 5%, except beside narrow peaks and in dips. Those at the Fermi level are averaged over about 0.1 eV, so beside a steep edge they take in its tail.", "The rest of the states lies in shells that aren't named, such as most elements' outer s, or in no orbital, as between the atoms. Most metals' empty p shells aren't projected on, so their neighbours' counts and shares take in part of that weight.", "The d shell of Sc is wide enough to take in part of the neighbours' states, so its weight in the filled states and at the Fermi level can be too high.", "These states are calculated without spin–orbit coupling, which would split Pt 5d."], "values": {"filled_shells": {"Sc 3d": {"electrons_per_atom": 1.6, "centre_eV": -3.02, "lower_mark_eV": -5.4, "upper_mark_eV": -1.4}, "Rh 4d": {"electrons_per_atom": 8.4, "centre_eV": -2.9, "lower_mark_eV": -5.7, "upper_mark_eV": -1.1}, "Pt 5d": {"electrons_per_atom": 8.9, "centre_eV": -4.31, "lower_mark_eV": -6.5, "upper_mark_eV": -1.8}, "B 2p": {"electrons_per_atom": 2.5, "centre_eV": -5.37, "lower_mark_eV": -7.6, "upper_mark_eV": -2.1}}, "states_at_the_fermi_level_per_eV_per_atom": 0.039, "mean_states_per_eV_per_atom_in_ranges_from_the_fermi_level": {"−1.5 to 0 eV": 0.51, "−0.3 to 0 eV": 0.08, "0 to 0.3 eV": 0.026, "0 to 1.5 eV": 0.5}, "shares_at_the_fermi_level_percent": {"Rh 4d": 74, "Pt 5d": 10, "B 2p": 6, "Sc 3d": 1, "the rest": 8}, "states_at_the_fermi_level_per_eV_per_atom_of_its_element": {"Sc 3d": 0.003, "Rh 4d": 0.073, "Pt 5d": 0.02, "B 2p": 0.012}}, "structure": {"cell": {"a": 4.127, "c": 4.123}, "sites": [["Sc", "1a", 0, 0, 0], ["Rh", "2e", 0, 0.5, 0.5], ["Pt", "1c", 0.5, 0.5, 0], ["B", "1d", 0.5, 0.5, 0.5]], "relaxed_in": "r²SCAN", "starting_structure": "a calculated one from the Alexandria database"}, "ground_state": {"method": "r²SCAN", "program": "our DFT code", "energy_above_hull_meV_per_atom": 22, "magnetic_order": "none"}, "notes_on_the_results": {"notes": ["Within 1.5 eV of the Fermi level the density of states, per eV and atom and averaged over about 0.1 eV, is highest (1.25) at the lower end of that range. Within 1.5 eV of the Fermi level it is lowest (0.023) at +0.10 eV."]}, "run_times": {"this_property": ["Our DFT code, r²SCAN single point with density of states (5 atoms, 9×9×9 k-mesh, 16×16×16 k-mesh for the density of states): 25 s on 4 vCPUs (AMD EPYC)."]}}